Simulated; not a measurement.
{"property": "XPS core-level shifts at a defect", "host": "Hf₀.₅Zr₀.₅O₂ in hafnia's polar orthorhombic form, with Hf and Zr in alternate (001) planes", "formula": "HfZrO4", "space_group": "Pc", "defect": "Ga on a site of Hf", "symbol": "Ga_Hf(-1)", "charge": -1, "series": ["Core-level shifts of the host's atoms around a guest on a site of Hf in Hf₀.₅Zr₀.₅O₂ in hafnia's polar orthorhombic form, with Hf and Zr in alternate (001) planes"], "method": "Every value is calculated by DFT, and not measured, in the plane-wave PAW program VASP 6.6.1. The cell has 144 sites, on a lattice from r²SCAN in our DFT code, with one mean-value k-point, a cutoff of 410 eV, a finer grid for the density than usual and the PAW files Ga_d_GW, Hf_sv_GW, O and Zr_sv. The start is the lowest state of this charge in an earlier search of many sites, shapes and spins, in r²SCAN and HSE06. Its relaxation is in the meta-GGA r²SCAN, as a closed shell. That state's bonds, charges and core levels are used to choose at most three atoms, within 5.5 Å of the defect. On that structure, r²SCAN, the screened hybrid HSE06 and the GGA PBEsol give each one's binding energy as the difference of two total energies (ΔSCF), without and with a whole core hole. Its electron leaves the cell, the valence electrons relax, and the atoms and the other core electrons are held. The hole has no spin, and there is no spin–orbit coupling. Such an energy holds a constant of the PAW file, so only its shift is given, from a reference in the same supercell. Our own code aligns each cell with the perfect one by its far atoms' core levels, and takes out the potential of a charged defect's images, as Kumagai and Oba's point charges (Phys. Rev. B 89, 195205) in the crystal's calculated static permittivity. Bader charges are from critic2, with the smooth valence density summed in the whole density's basins, so they can differ from all-electron ones. The warm-ups start from neutral atoms' density, which in a charged cell draws a harmless warning from VASP's mixer (BRMIX).", "definitions": "A positive shift is to a higher binding energy. It's that between two peaks of one sample, with one Fermi level, in the limit of few defects. A defect that moves the Fermi level also moves all the peaks together, which isn't counted. A charged defect's own potential is counted, with no screening by free carriers or by a nearby defect of the other sign. The initial-state part is from the Kohn–Sham core level in the ground state, and the screening part is the rest, which is negative where the electrons screen the hole better than at the reference. The final state is the one that an SCF with a closed shell reached, and there are no satellites, widths or intensities. Few atoms lie beside a dilute defect, so a shift doesn't show that its peak could be seen. A small v is a vacancy.", "lab_check": "This method missed its lab check, whose mark was a mean miss of 25%. On 36 shifts of a host's atom with one or two known bonds changed, r²SCAN's mean miss was 0.63 eV, or 56% of the measured shifts' mean size (59% in HSE06 and 52% in PBEsol). Of the 34 that were measured at 0.3 eV or more, it gave 33 the right sign and 1 almost no shift, but it gave the smaller shift of Si–H in silicon the wrong sign. All are lines of O, C, Si, Ge or As, so no metal's line was checked, and none was measured at a lone defect in a bulk crystal. They are of the same bond at a surface, at an interface or in a film, where its strain, screening and charge differ. Our shift was too large in 13 of the 14 where our defect was charged (mostly O–H), and too small in 15 of the 22 where it was neutral. On 6 shifts between two forms of a guest, mostly in heavily doped or implanted samples, r²SCAN's mean miss was 2.55 eV (89%), with every sign right. Most of that miss is from two shifts in SiO₂ between forms of opposite charge, which it made about 2.5 times too large.", "known_error": "In our tests in r²SCAN, a cell about twice as large moved 35 shifts at 16 charged defects by a mean 0.02 eV (1.5% of their mean size) and at most 0.08, and 12 shifts at 6 neutral ones by a mean 0.04 eV (6%) and at most 0.15, at a deep defect in silicon. A cutoff of 600 eV with harder PAW files for the light elements moved 20 shifts by a mean 0.01 eV (0.7%). Like atoms' core levels in the perfect cells differ by up to 0.04 eV, and mostly by under 0.01, so a shift of under 0.1 eV means little. Searching 61 defects again, with three times the random moves, found a lower state at 7 of their 183 stable charges (4%).", "notes": ["Ga's own line isn't given, as this defect is the reference for Ga's other forms in this crystal.", "In our tests on a few gas molecules, this PAW file for Hf, with its frozen core, made Hf 4f shifts from the HfO₂ molecule's line about 0.3 eV (19%) larger than all-electron ΔSCF's in PySCF."], "lines": [{"line": "O 1s", "atom": "O6", "which": "the O whose bonds the defect changes most, or one of several such, which is on or near a site of its own, 2.1 Å from the nearest part of the defect", "neighbours_in_r²SCAN": "1 Ga at 2.10 Å, 2 Zr at 2.11 to 2.26 Å and 1 Hf at 2.29 Å", "Bader_charge_in_r²SCAN_e": -1.34, "against": "the line of O on the same kind of site in the perfect crystal", "shift_eV": {"r²SCAN": -0.47, "HSE06": -0.5, "PBEsol": -0.46}, "shift_from_the_mean_line_of_all_its_sites_eV": {"r²SCAN": -0.25, "HSE06": -0.25, "PBEsol": -0.23}, "agreement_between_methods": "The three methods agree on the sign. They span 0.04 eV, or 8% of their mean size.", "parts_in_r²SCAN_eV": {"initial_state": -0.32, "screening": -0.15}, "alignment_and_images_included_in_r²SCAN_eV": -0.21, "reference_sites_in_r²SCAN": [{"share": 0.25, "neighbours": "2 Hf at 2.12 to 2.24 Å and 2 Zr at 2.15 to 2.26 Å", "Bader_charge_e": -1.34, "shift_from_the_mean_eV": 0.21}, {"is_this_atom's": true, "share": 0.25, "neighbours": "2 Hf at 2.13 to 2.25 Å and 2 Zr at 2.13 to 2.26 Å", "Bader_charge_e": -1.35, "shift_from_the_mean_eV": 0.23}, {"share": 0.25, "neighbours": "2 Hf at 2.04 to 2.13 Å and 1 Zr at 2.17 Å", "Bader_charge_e": -1.33, "shift_from_the_mean_eV": -0.22}, {"share": 0.25, "neighbours": "2 Zr at 2.04 to 2.16 Å and 1 Hf at 2.13 Å", "Bader_charge_e": -1.32, "shift_from_the_mean_eV": -0.22}]}, {"line": "O 1s", "atom": "O8", "which": "of the O at and around the defect, the one with the largest initial-state shift, which is on or near a site of its own, 2.7 Å from the nearest part of the defect", "neighbours_in_r²SCAN": "1 Hf at 2.03 Å and 2 Zr at 2.03 to 2.14 Å", "Bader_charge_in_r²SCAN_e": -1.29, "against": "the line of O on the same kind of site in the perfect crystal", "shift_eV": {"r²SCAN": -0.63, "HSE06": -0.67, "PBEsol": -0.61}, "shift_from_the_mean_line_of_all_its_sites_eV": {"r²SCAN": -0.41, "HSE06": -0.42, "PBEsol": -0.38}, "agreement_between_methods": "The three methods agree on the sign. They span 0.06 eV, or 9% of their mean size.", "parts_in_r²SCAN_eV": {"initial_state": -0.63, "screening": 0.0}, "alignment_and_images_included_in_r²SCAN_eV": -0.2, "reference_sites_in_r²SCAN": [{"share": 0.25, "neighbours": "2 Hf at 2.12 to 2.24 Å and 2 Zr at 2.15 to 2.26 Å", "Bader_charge_e": -1.34, "shift_from_the_mean_eV": 0.21}, {"is_this_atom's": true, "share": 0.25, "neighbours": "2 Hf at 2.13 to 2.25 Å and 2 Zr at 2.13 to 2.26 Å", "Bader_charge_e": -1.35, "shift_from_the_mean_eV": 0.23}, {"share": 0.25, "neighbours": "2 Hf at 2.04 to 2.13 Å and 1 Zr at 2.17 Å", "Bader_charge_e": -1.33, "shift_from_the_mean_eV": -0.22}, {"share": 0.25, "neighbours": "2 Zr at 2.04 to 2.16 Å and 1 Hf at 2.13 Å", "Bader_charge_e": -1.32, "shift_from_the_mean_eV": -0.22}]}, {"line": "Hf 4f", "atom": "Hf17", "which": "of the Hf at and around the defect, the one with the largest initial-state shift, which is on or near a site of its own, 3.7 Å from the nearest part of the defect", "neighbours_in_r²SCAN": "7 O at 2.03 to 2.28 Å", "Bader_charge_in_r²SCAN_e": 2.66, "against": "the line of Hf in the perfect crystal", "shift_eV": {"r²SCAN": -0.35, "HSE06": -0.37, "PBEsol": -0.33}, "agreement_between_methods": "The three methods agree on the sign. They span 0.04 eV, or 11% of their mean size.", "parts_in_r²SCAN_eV": {"initial_state": -0.36, "screening": 0.01}, "alignment_and_images_included_in_r²SCAN_eV": -0.2, "reference_sites_in_r²SCAN": [{"neighbours": "7 O at 2.04 to 2.25 Å", "Bader_charge_e": 2.67}]}], "structure_in_r²SCAN": {"shape": "One Ga lies on a 7-fold site of Hf, with 6 O at 1.95 to 2.25 Å.", "largest_force_eV_per_Å": 0.02, "triplet_above_the_closed_shell_at_this_structure_and_k_point_eV": 4.6, "nearest_and_most_shifted_atoms": {"columns": "atom, x, y and z (Å from the defect's middle), Bader charge (e), and initial-state shift (eV; Hf 4f, O 1s and Zr 3d) from its own site in the perfect crystal, or for one of the defect's own atoms from its reference", "rows": ["Ga1 0.000 0.000 0.000 +1.98 –", "O2 -0.995 1.460 -0.822 -1.32 -0.12", "O3 0.435 0.884 1.716 -1.31 -0.16", "O4 -1.411 -1.056 1.021 -1.32 -0.20", "O5 1.624 0.940 -0.835 -1.31 -0.23", "O6 0.858 -1.392 -1.309 -1.34 -0.32", "O7 1.204 -1.483 1.192 -1.32 -0.34", "O8 -1.847 -1.271 -1.512 -1.29 -0.63", "O9 -2.217 1.609 1.720 -1.32 -0.09", "Zr10 2.218 -0.109 2.427 +2.67 -0.21", "Zr11 2.170 -0.096 -2.612 +2.67 -0.17", "Zr12 -0.408 -2.425 2.357 +2.67 -0.17", "Hf13 2.507 -2.447 -0.113 +2.66 -0.14", "Zr14 -0.416 2.566 2.433 +2.67 -0.20", "O15 0.436 0.891 -3.438 -1.32 -0.12", "Zr16 -0.430 -2.438 -2.612 +2.68 -0.23", "Hf17 -2.739 -2.460 -0.133 +2.66 -0.36", "Zr18 -3.063 -0.120 -2.657 +2.67 -0.32", "O19 -4.391 -1.469 -1.360 -1.34 -0.24"]}, "primitive_cell_Å": ["0.0000 5.0511 0.0000", "-0.0077 0.0000 5.0781", "5.2654 0.0000 -0.0080"], "supercell_matrix": [[-2, 1, -1], [1, -2, -1], [-1, -2, 1]], "nearest_image_Å": 12.5}, "run_times": ["r²SCAN relaxation in VASP, with core levels and a triplet's single point (144 atoms): 773 s on 16 vCPUs (AMD EPYC).", "r²SCAN relaxation of the perfect cell in VASP, with core levels (144 atoms): 273 s on 16 vCPUs (Intel Xeon).", "r²SCAN single point in VASP, and its Bader charges in critic2, 2 runs (144 atoms): 282 to 451 s each on 16 vCPUs (AMD EPYC, Intel Xeon).", "r²SCAN single points without a core hole and with each, in VASP, from a semilocal warm-up, 3 runs (144 atoms): 497 to 922 s each on 16 vCPUs (AMD EPYC, Intel Xeon).", "HSE06 single point without a core hole, in VASP, from a semilocal warm-up, 2 runs (144 atoms): 1,394 to 1,472 s each on 16 vCPUs (AMD EPYC, Intel Xeon).", "HSE06 single point with a core hole, in VASP, from a semilocal warm-up, 8 runs (144 atoms): 1,174 to 1,985 s each on 16 vCPUs (AMD EPYC, Intel Xeon).", "PBEsol single points without a core hole and with each, in VASP, from a semilocal warm-up, 3 runs (144 atoms): 225 to 538 s each on 16 vCPUs (AMD EPYC).", "PBEsol single point without a core hole, in VASP, from a semilocal warm-up (144 atoms): 182 s on 16 vCPUs (AMD EPYC)."]}